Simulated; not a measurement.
{"property": "adsorption energy", "adsorbate": "TiCp2Cl2", "adsorbate_name": "dichlorobis(cyclopentadienyl)titanium", "adsorbate_formula": "C10H10Cl2Ti", "surface": "bare Cu(111)", "series": ["Adsorption of compounds of Ti on bare Cu(111), changing the ligands", "Adsorption of the compounds MCp2Cl2 on bare Cu(111), changing the central atom M", "Adsorption of TiCp2Cl2 on the metals, nitrides and oxides that meet in selective deposition, changing the surface"], "definition": "The energy of the slab with one adsorbate, less those of the relaxed clean slab and the free adsorbate, so that a negative one means binding. It has no zero-point, thermal or spin–orbit term.", "method": "Plane-wave PAW DFT, with a dipole correction and Gaussian smearing of 0.2 eV, extrapolated to none. r²SCAN+rVV10 relaxed the slabs at a cutoff of 570 eV with a shifted 2×2 mesh, and their energies are single points with a shifted 4×4 mesh. rev-vdW-DF2 and vdW-DF2 each relaxed the lowest structure and its references again, with no search of its own (so a looser form may be lower in it) and with the slab scaled to its own lattice, at 510 eV (570 for vdW-DF2). The free adsorbate is in a box, at Γ with 0.01 eV of smearing, relaxed from a conformer that the learned potential OrbMol chose. The DFT code's cutoffs are the middle of a smooth edge, and its single points have its search for lower electronic states. Its runs with the adsorbate are spin-polarised, with a free moment.", "slab": "The slab was cut from the bulk crystal, with 4 atomic layers. The lowest 2 are held at the bulk's places. Its cell has 64 Cu, and one adsorbate on one side, which is 1.14 per nm².", "search": "The learned potential PET-MAD with D3 and another learned potential proposed poses from 240 starts and 48 further moves. DFT took a few steps in 14 trials, and went on to relax 4. The search was for the whole molecule, and didn't look for its reactions, whose products may lie much lower. A further search with PET-MAD, from 80 more starts, let the molecule's ligands slip on its metal, and DFT's trials include its best whole poses. Starts were put in contact, so a barrier may lie between the gas and a structure here.", "known_errors": "Against 16 measured energies of NH₃ and small organic molecules on Cu, Ag, Au and Pt, r²SCAN+rVV10 failed our check. It missed them by 0.22 eV on average (31% of their mean), always binding too strongly, and changes between like cases by 0.22 eV (42%). The other methods' errors in the energies were 11% in rev-vdW-DF2, 34% in vdW-DF2 and 55% in RPBE (4 cases). None of those adsorbates had Cl or Ti. Against the RPA on its own structures, on Cu, Ru, Mo and TiN, r²SCAN+rVV10 bound molecules more strongly by 0.42 eV on average (44%, in 38 cases), and atoms and radicals by 0.45 eV (12%, in 17). rev-vdW-DF2 did so by 21% and 13%. In 70 random cases, two searches that were at least as thorough as this one differed by over 0.05 eV in five (by up to 1.2 eV, or about 50%), and in a sixth only one of them found a minimum with the molecule whole. So a lower structure is missed in a few per cent or more. In 25 cases, 1.3 to 2 times the area moved the energy by 0.02 eV on average (1%), and 0.19 at most. On ten metallic faces two more held layers moved CO's and O's energies by 0.06 eV on average (2%), and by 0.13 at most.", "adsorption_energy_eV": {"r²SCAN+rVV10": -1.56, "rev-vdW-DF2": -1.08, "vdW-DF2": -0.78}, "log10_of_the_desorption_rate_per_s": {"about": "Only an estimate, which takes the binding energy for the barrier. Its prefactor of 1e16 per second is assumed, and could be off by two or three powers of ten. Each 0.1 eV of error in the energy is about another, and r²SCAN+rVV10 mostly binds too strongly, so the true rate is probably higher, and may lie outside the range. A reaction may come first.", "150 °C": {"r²SCAN+rVV10": -3, "range_over_the_functionals": [-3, 7]}, "300 °C": {"r²SCAN+rVV10": 2, "range_over_the_functionals": [2, 9]}}, "in_r²SCAN+rVV10": {"geometry": {"about": "A bond here is a distance within 0.4 Å of the sum of two covalent radii, or 0.3 Å with H.", "binding": "2 of its Cl are each bonded to 3 Cu of the surface.", "bonds_to_the_surface": {"adsorbate Cl (which had bonds to 1 Ti) to surface Cu": {"ang": [2.44, 2.45, 2.47, 2.48, 2.67, 2.74], "bond_index_ICOBI": [0.12, 0.12, 0.12, 0.12, 0.06, 0.05]}}, "height_of_its_lowest_Cl_over_the_outermost_Cu_ang": 2.06, "its_most_changed_bonds_free_and_adsorbed_ang": {"Ti–Cl": [[2.323, 2.538], [2.324, 2.537]], "Ti–C": [[2.423, 2.35], [2.415, 2.367], [2.385, 2.338], [2.374, 2.344]], "C–C": [[1.404, 1.42], [1.405, 1.42], [1.411, 1.42], [1.418, 1.411]]}, "largest_move_in_the_slab_but_for_H_ang": {"Cu": 0.06}, "shortest_distance_to_its_periodic_images_ang": 4.46}, "parts_of_the_energy_eV": {"straining_the_slab": 0.06, "straining_the_adsorbate": 0.5, "between_its_periodic_images_without_the_slab": 0.06, "joining_the_two_in_those_shapes": -2.18}, "rVV10's_term_within_the_whole_eV": -0.74, "bader_charges_e": {"net_on_the_adsorbate's_atoms": -0.53, "at_its_closest_bonds_before_and_after": {"adsorbate Cl (which had bonds to 1 Ti)": [-0.63, -0.65], "surface Cu": [-0.03, 0.1]}}, "dipole_of_the_free_adsorbate_debye": 4.83, "work_function_clean_and_covered_eV": [4.93, 3.44], "d_band_centre_of_the_clean_site_from_the_fermi_level_eV": {"Cu": -2.6}, "moments_muB": {"free_adsorbate": 0.0, "clean_slab": 0.0, "slab_with_the_adsorbate": 0.9, "of_which_on_the_adsorbate_by_hirshfeld": 0.89}, "other_relaxed_structures": [{"binding": "2 of its Cl are each bonded to 2 Cu of the surface.", "closest_bonds": ["adsorbate Cl (which had bonds to 1 Ti) to surface Cu, 2.43 Å", "adsorbate Cl (which had bonds to 1 Ti) to surface Cu, 2.45 Å"], "spin": "Unlike the main structure, this one was calculated without spin, and wasn't tested for a magnetic state."}, {"binding": "1 of its Cl is bonded to 1 Cu of the surface; 1 of its Cl is bonded to 2 Cu of the surface.", "closest_bonds": ["adsorbate Cl (which had bonds to 1 Ti) to surface Cu, 2.46 Å", "adsorbate Cl (which had bonds to 1 Ti) to surface Cu, 2.50 Å"], "spin": "Unlike the main structure, this one was calculated without spin, and wasn't tested for a magnetic state."}], "structure": {"about": "In Å, from the slab's nearest atom, with z along the outward normal.", "cell_ang": [[10.07, 0.0, 0.0], [-5.035, 8.721, 0.0], [0.0, 0.0, 27.0]], "adsorbate": ["Ti -0.11 2.17 3.89", "C 0.55 3.81 5.48", "C 0.96 4.30 4.22", "C 1.90 3.40 3.69", "C 2.11 2.36 4.64", "C 1.28 2.62 5.74", "H -0.19 4.27 6.13", "H 0.57 5.18 3.73", "H 2.37 3.48 2.72", "H 2.78 1.52 4.52", "H 1.19 2.01 6.63", "C -0.84 0.30 5.16", "C -1.34 0.08 3.85", "C -2.23 1.12 3.54", "C -2.31 1.99 4.65", "C -1.47 1.47 5.66", "H -0.13 -0.31 5.68", "H -1.05 -0.72 3.19", "H -2.75 1.24 2.59", "H -2.92 2.88 4.72", "H -1.32 1.90 6.64", "Cl -1.07 3.57 2.01", "Cl 1.04 0.87 2.03"], "nearest_atoms_of_the_slab": ["Cu 0.00 0.00 0.00", "Cu 0.05 4.40 0.00", "Cu 1.33 2.20 -0.04", "Cu -1.29 2.19 -0.04", "Cu -2.54 4.40 -0.05", "Cu 2.58 0.00 -0.06", "Cu 2.55 4.39 -0.05", "Cu -2.52 0.01 -0.05", "Cu -3.79 2.19 -0.07", "Cu 3.82 2.21 -0.06", "Cu -1.25 -2.16 -0.05", "Cu -1.23 6.57 -0.07", "Cu -5.01 0.02 -0.04", "Cu 1.27 -2.17 -0.07"]}}, "as_the_other_functionals_relaxed_it": {"rev-vdW-DF2": {"lattice_longer_by_percent": 1.3, "binding": "2 of its Cl are each bonded to 2 Cu of the surface.", "bond_from_its_Cl_to_Cu_ang": 2.55}, "vdW-DF2": {"lattice_longer_by_percent": 5.4, "binding": "2 of its Cl are each bonded to 1 Cu of the surface.", "bond_from_its_Cl_to_Cu_ang": 2.57}}, "orbital_levels_from_the_vacuum_eV": {"about": "An empty level within 1.2 eV of the vacuum is left out.", "r²SCAN+rVV10": {"free_adsorbate": {"highest_filled": -5.87, "lowest_empty": -3.35}}}, "runs_below": "They are those on the slab with its adsorbate, and any that ran out of memory. The references' had like inputs, and are left out with their warnings. The first steps were stopped after six on purpose, which the DFT code can call a failure.", "run_times": ["relaxations with a learned potential, and not DFT (87 atoms): 24 s on one shared H100.", "search for poses with the learned potential PET-MAD-S 1.6.0 and D3, 2 runs (87 atoms): 1,283 to 1,402 s each on 16 vCPUs (AMD EPYC).", "r²SCAN+rVV10 first steps from several poses in the DFT code, 4 runs (87 atoms): 557 to 1,385 s each on 8 vCPUs (AMD EPYC, Intel Xeon).", "r²SCAN+rVV10 relaxation, 7 runs (87 atoms): 122 to 2,066 s each on 8 vCPUs (AMD EPYC).", "r²SCAN+rVV10 single point, 2 runs (87 atoms): 762 to 1,021 s each on 32 vCPUs (AMD EPYC).", "r²SCAN+rVV10 single point, 3 runs (87 atoms): 220 to 302 s each on 16 vCPUs (AMD EPYC, Intel Xeon).", "rev-vdW-DF2 relaxation (87 atoms): 825 s on 8 vCPUs (AMD EPYC).", "rev-vdW-DF2 single point (87 atoms): 134 s on 32 vCPUs (AMD EPYC).", "vdW-DF2 relaxation (87 atoms): 756 s on 8 vCPUs (AMD EPYC).", "vdW-DF2 single point (87 atoms): 314 s on 32 vCPUs (Intel Xeon)."]}